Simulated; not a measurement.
{"material": "amorphous As₈Se₉₂", "family": "infrared chalcogenide glasses", "design": {"base": "Se", "second": "As", "second_percent": 8, "third": null, "third_percent": 0, "fourth": null, "fourth_percent": 0}, "nominal_atomic_percent": {"As": 8.0, "Se": 92.0}, "method": "One cell of this glass, which learned potentials quenched from the melt and DFT then relaxed. One cell's values scatter about the glass's. The melts were cooled under a load, which was chosen to bring six trial glasses near their measured densities. So fast a quench leaves more disorder than a real glass has, and the composition may really crystallise or unmix. VASP then calculated the cells in r²SCAN+rVV10 at one k-point, without spin. A learned potential proposes how the ions follow a strain or a field, and directions in which it slides are pinned. That can leave one cell's modulus a fifth too high. The moduli are Voigt's averages, an upper bound. Neighbours are counted within 0.4 Å of the sum of their covalent radii but not across four-membered rings, and their means are over the atoms. The mean bond length averages each kind of bond's median. The formation energy is from the elements' crystals and molecules, with no correction. The electrons' responses are plain r²SCAN's. The spectrum is of independent electrons on a finer mesh, with the empty bands raised by HSE06's shift. Tauc's line is fitted where α is 100,000 to 400,000 per cm. The index is at 1550 nm, from that spectrum alone. The index leaves out the defects' absorption, below the Tauc gap or under 0.25 eV in r²SCAN. A nearly gapless cell's index can be a fifth from the others'.", "check_against_measurements": {"summary": "Against measurements on chalcogenide films and glasses, this method's mean error, and its root-mean-square error in a change, were: density 3% low and 4% (32 cases, and 1 with no value); Young's modulus 14% low and 20% (32 cases); index 7% high and 11% (18 cases); dielectric constant κ 4% high and 24% (8 cases, and 2 with no value); Tauc gap 22% low and 29% (27 cases). Over amorphous materials of all sorts, they were 1% high and 2% for 50 bond lengths, and 1% high and 13% for 53 coordination numbers. Between like materials the Tauc gap did no better than predicting no change. There were too few cases to judge dielectric constant κ. No formation energy or thermal conductivity was compared.", "properties": {"density": {"bar": "met", "least_change_taken_as_resolved": "10%"}, "Young's modulus": {"bar": "missed, with an error in a change of 20%, against a bar of 13% and 44% for predicting no change", "least_change_taken_as_resolved": "22%"}, "refractive index": {"bar": "missed, with an error in a change of 11%, against a bar of 3.5% and 22% for predicting no change", "least_change_taken_as_resolved": "13%"}, "mean bond length": {"bar": "missed, with an error in a change of 2.7% among films, against a bar of 2% and 22% for predicting no change", "least_change_taken_as_resolved": "4%"}, "mean coordination number": {"bar": "missed, with an error in a change of 13% (15% among films), against a bar of 10% and 69% for predicting no change", "least_change_taken_as_resolved": "17%"}}, "failed": {"Tauc gap, between like materials": "an error in a change of 29%, against a bar of 9% and 24% for predicting no change"}}, "atoms_in_the_cell": {"As": 8, "Se": 92}, "density_g_per_cm3": 4.141, "youngs_modulus_gpa": 10.762, "mean_coordination": 2.06, "mean_bond_length_angstrom": 2.366, "formation_energy_ev_per_atom": 0.077, "bulk_modulus_gpa": 10.123, "shear_modulus_gpa": 4.068, "failures": [], "structure_from_the_learned_potential": {"cubic_cell_side_angstrom": 14.539, "positions_angstrom": {"As": [[8.21, 13.986, 10.531], [1.109, 8.223, 5.9], [11.064, 0.558, 1.119], [1.402, 9.424, 12.976], [5.076, 2.635, 6.647], [3.12, 0.346, 8.812], [1.211, 2.478, 4.163], [1.827, 0.373, 12.294]], "Se": [[2.135, 0.926, 5.863], [8.672, 2.296, 7.963], [12.335, 14.12, 6.276], [3.671, 0.549, 1.096], [13.52, 10.966, 10.26], [5.212, 1.5, 8.778], [13.189, 0.696, 2.215], [9.724, 2.73, 11.361], [3.074, 12.294, 3.522], [8.724, 4.702, 10.63], [4.976, 5.382, 2.221], [6.689, 13.693, 14.323], [7.982, 9.501, 12.253], [2.18, 3.53, 0.13], [4.379, 0.794, 5.184], [4.896, 3.208, 3.369], [5.721, 6.519, 6.298], [2.541, 4.4, 4.374], [3.314, 9.201, 6.018], [1.384, 7.501, 3.625], [13.904, 3.137, 5.639], [4.331, 3.31, 11.695], [1.326, 5.306, 1.258], [14.134, 1.706, 0.332], [9.801, 12.569, 13.448], [1.163, 12.821, 13.298], [7.143, 5.414, 1.361], [9.261, 0.081, 8.413], [1.475, 2.044, 9.468], [6.027, 11.704, 9.27], [4.393, 13.35, 14.203], [7.357, 5.913, 4.8], [1.322, 5.986, 6.826], [9.769, 5.719, 13.904], [3.097, 9.724, 8.325], [9.366, 6.829, 5.711], [10.093, 3.522, 2.741], [10.44, 13.575, 11.377], [10.503, 1.847, 4.324], [12.473, 6.867, 8.373], [14.03, 9.043, 11.488], [14.128, 10.331, 8.039], [0.788, 5.581, 12.121], [11.156, 7.169, 12.713], [7.798, 5.56, 12.614], [2.01, 13.998, 2.308], [11.314, 4.614, 8.019], [5.623, 12.709, 7.165], [6.553, 5.334, 8.224], [10.812, 4.943, 5.782], [4.647, 8.295, 13.409], [0.768, 9.57, 2.656], [7.66, 1.456, 11.623], [9.936, 14.427, 3.133], [3.744, 14.145, 11.044], [11.651, 12.938, 0.257], [11.966, 4.609, 10.932], [12.837, 9.421, 0.52], [13.667, 1.333, 7.107], [12.24, 8.428, 2.574], [13.983, 3.674, 11.571], [0.227, 0.345, 10.502], [8.724, 12.102, 5.281], [2.978, 8.053, 11.79], [10.391, 9.588, 9.767], [10.545, 9.881, 3.288], [0.332, 6.488, 8.861], [2.384, 11.318, 11.926], [7.404, 2.31, 5.991], [12.382, 7.758, 6.323], [6.08, 10.839, 2.016], [12.245, 4.365, 2.126], [3.348, 4.602, 9.974], [7.191, 3.24, 0.45], [8.283, 8.641, 10.017], [7.055, 2.242, 2.541], [7.569, 9.261, 1.112], [5.828, 10.212, 12.636], [10.888, 9.251, 13.81], [0.005, 6.503, 14.058], [13.912, 12.699, 5.278], [10.279, 10.747, 6.349], [5.017, 6.232, 9.711], [7.159, 12.888, 1.975], [0.78, 12.091, 7.047], [8.653, 8.498, 3.043], [6.537, 11.259, 5.613], [4.16, 4.501, 13.678], [2.835, 10.494, 2.048], [5.35, 9.499, 8.876], [10.288, 11.6, 8.591], [12.611, 3.538, 0.003]]}}, "structure_relaxed_by_dft": {"cubic_cell_side_angstrom": 14.665, "positions_angstrom": {"As": [[8.011, 14.068, 10.759], [1.115, 8.214, 5.926], [11.175, 0.637, 1.064], [1.37, 9.651, 13.021], [5.044, 2.601, 6.762], [3.162, 0.314, 9.047], [1.032, 2.466, 4.372], [1.797, 0.489, 12.506]], "Se": [[2.072, 0.976, 6.097], [8.684, 2.128, 8.102], [12.286, 14.244, 6.312], [3.617, 0.574, 1.413], [13.633, 11.064, 10.254], [5.209, 1.556, 8.938], [13.282, 0.616, 2.237], [9.769, 2.58, 11.453], [3.163, 12.304, 3.669], [8.939, 4.657, 10.736], [5.243, 5.301, 2.264], [6.611, 13.968, 14.532], [7.986, 9.43, 12.259], [2.318, 3.775, 0.065], [4.267, 0.781, 5.327], [4.971, 3.144, 3.393], [5.949, 6.381, 6.221], [2.294, 4.405, 4.304], [3.327, 9.156, 6.148], [1.403, 7.548, 3.639], [13.885, 3.146, 5.91], [4.335, 3.557, 11.627], [1.396, 5.569, 1.104], [14.463, 1.659, 0.498], [9.62, 12.683, 13.685], [1.152, 13.051, 13.507], [7.347, 5.037, 1.315], [9.043, 14.527, 8.556], [1.468, 2.019, 9.534], [5.903, 11.84, 9.257], [4.323, 13.587, 14.496], [7.687, 5.829, 4.794], [1.25, 5.918, 6.77], [10.103, 5.883, 13.939], [3.063, 9.655, 8.462], [9.585, 6.898, 5.729], [10.408, 3.826, 2.705], [10.242, 13.504, 11.519], [10.59, 2.103, 4.278], [12.693, 6.902, 8.607], [14.199, 9.153, 11.427], [14.334, 10.481, 8.045], [0.797, 5.757, 12.11], [11.359, 7.368, 12.635], [8.099, 5.553, 12.734], [2.005, 14.044, 2.595], [11.293, 4.682, 8.181], [5.512, 12.719, 7.09], [6.764, 5.229, 8.163], [11.077, 5.05, 5.934], [4.681, 8.468, 13.422], [0.83, 9.613, 2.627], [7.621, 1.52, 11.745], [9.947, 0.151, 3.091], [3.817, 14.469, 11.351], [11.519, 13.05, 0.308], [12.113, 4.45, 11.145], [12.913, 9.655, 0.342], [13.569, 1.276, 7.289], [12.304, 8.552, 2.343], [14.2, 3.727, 11.704], [0.26, 0.364, 10.661], [8.76, 12.228, 5.322], [2.967, 8.284, 11.842], [10.437, 9.546, 9.766], [10.603, 9.905, 3.188], [0.449, 6.405, 8.908], [2.321, 11.6, 12.028], [7.4, 2.278, 6.142], [12.551, 7.8, 6.576], [6.176, 10.932, 1.95], [12.651, 4.438, 2.183], [3.583, 5.123, 10.028], [7.168, 2.766, 0.594], [8.295, 8.658, 10.003], [7.056, 2.123, 2.846], [7.639, 9.378, 0.958], [5.906, 10.356, 12.652], [11.033, 9.493, 13.639], [14.658, 6.688, 14.03], [13.933, 12.856, 5.327], [10.303, 10.833, 6.369], [5.554, 6.388, 9.767], [7.264, 12.97, 1.959], [0.735, 12.344, 7.061], [8.721, 8.536, 2.857], [6.598, 11.315, 5.612], [4.355, 4.575, 13.706], [2.893, 10.587, 2.08], [5.349, 9.574, 8.974], [10.338, 11.589, 8.644], [12.986, 3.497, 0.088]]}}, "run_times": ["melt and quench on a learned NEP in LAMMPS, and an anneal on PET-MAD-S 1.6, 6 runs (100 atoms): 980 to 1,199 s each on 4 vCPUs (AMD EPYC, Intel Xeon).", "r²SCAN+rVV10 relaxation in VASP, 6 runs (100 atoms): 389 to 2,600 s each on 16 vCPUs (AMD EPYC, Intel Xeon).", "r²SCAN response to a field in VASP, 4 runs (100 atoms): 1,420 to 2,636 s each on 16 vCPUs (AMD EPYC, Intel Xeon).", "r²SCAN+rVV10 force constants in VASP, 4 runs (100 atoms): 351 to 512 s each on 16 vCPUs (AMD EPYC).", "r²SCAN+rVV10 elastic constants in VASP, 6 runs (100 atoms): 729 to 1,267 s each on 16 vCPUs (AMD EPYC).", "HSE06 levels in VASP, 4 runs (100 atoms): 146 to 219 s each on 16 vCPUs (AMD EPYC).", "r²SCAN optical spectrum in VASP, 4 runs (100 atoms): 452 to 950 s each on 16 vCPUs (AMD EPYC, Intel Xeon)."]}